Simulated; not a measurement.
{"material": "amorphous SiO₂/largely crystalline HfO₂ with an oxide layer of 75% Sn and 25% Sr", "family": "dipole layers between amorphous silica and largely crystalline hafnia", "design": {"dopant": "Sr", "codopant": "Sn", "share": 75}, "added_cations_1e14_per_cm2": {"Sn": 5.44, "Sr": 1.81}, "method": "Learned potentials made this structure. NEP89 quenched the two films, and PET-MAD relaxed them, and then, with every mass set to 25 u, melted the middle of the stack at 5000 K, held it at 3200 K for 4.5 ps, cooled it to 1400 K in 9 ps and then to 100 K, and relaxed it. r²SCAN at 500 eV (PAW, Γ point, dipole correction) then relaxed it for up to 12 steps, towards 0.12 eV/Å. Atoms tagged 0 stayed where the potentials put them, and those tagged 2 moved as one body. The undoped stacks' and crystalline oxides' values were calculated beforehand in the DFT code, with the same PAW files. A threshold shift is the vacuum step of a blank, which is the same stack with a layer of HfO₂, less this stack's.", "check_against_measurements": "This method missed its check: for six elements, differences between mean shifts were 0.32 V off, where 0.25 was allowed and predicting no change gives 0.44. That supports a large change's direction, and not its size. The other quantities are unchecked. No measured shift was compared for Sn. Measured with Sr alone, in other stacks: the most negative of five caps of unknown dose (Kirsch et al., Applied Physics Letters, 2008), whose shifts were 0.25 to 0.6 V in size (Sivasubramani et al., VLSI Symposium 2007).", "limits": "There is no silicon channel, gate metal or fixed charge, and the layer was put at the interface by hand. The potentials have no explicit long-range electrostatics. PET-MAD's energies favour large dipoles more than r²SCAN's do, so it probably exaggerates differences between layers. The slab's free faces can set its gap. The melt's height is fixed by an assumed volume for each oxide, which the added thickness mostly repeats.", "note": "This is one small glass. Its step scatters from glass to glass by 0.6 to 1.2 V, depending on the layer, so only the mean of many is a prediction. A state's shares are as the DFT code divides it among the atoms, and another division would give other shares.", "zero_of_the_shifts": "The blank only adds HfO₂ to HfO₂, which should shift nothing, yet its vacuum step lies 0.26 ± 0.05 V from that of the stack with no layer, for an unknown cause. So the zero of these shifts is unsure by about that much, and those from the blank were mostly more negative than the measured ones.", "threshold_shift_of_all_cells_V": {"mean": -0.288, "standard_error": 0.073, "cells": 123, "mean_from_the_stack_with_no_layer": -0.022}, "r2SCAN": {"vacuum_step_hafnia_less_silica_eV": -0.871, "slab_gap_eV": 3.274, "highest_filled_state_shares": {"O": 0.97, "Si": 0.0, "Hf": 0.01, "Sn": 0.01, "Sr": 0.0}, "lowest_empty_state_shares": {"O": 0.61, "Si": 0.04, "Hf": 0.03, "Sn": 0.31, "Sr": 0.01}, "threshold_shift_V": -0.819, "largest_force_left_eV_per_angstrom": 0.086, "dopants": {"Sn": {"effective_coordination_number": 5.43, "oxygen_bond_angstrom": 2.054, "share_of_its_oxygens_on_Si": 0.28, "share_of_its_oxygens_on_Hf": 0.72}, "Sr": {"effective_coordination_number": 5.13, "oxygen_bond_angstrom": 2.569, "share_of_its_oxygens_on_Si": 0.0, "share_of_its_oxygens_on_Hf": 0.78}}, "Si_O_Si_bridges": 44, "oxygens_on_one_Si": 8, "O_O_bonds": 0}, "structure_from_the_learned_potentials": {"cell_angstrom": [10.5, 10.5, 29.0], "elements": "O O O O O O O O O Si O O Si Si O Si Si Si O O O O O O O Si O O O O O Si O O O O O O O O O O Si Si Si O Si O O O Si O O O Si Si O O Si Si Si O Si O Si Si O O Si O Si Si O Hf O O O O O O O Hf Hf O O O Hf Hf O Hf O O O Hf Hf O Hf O O O Hf O O O O O O Hf O O O O Hf O O Hf O Hf Hf O O O O Hf O Hf O O O O O Hf O Hf Hf O Hf Hf O Hf O Hf O O O Sn O O O Sn O O Sr O Sr Sn O O O Sn O O Sn O O Sn", "tags": "1001000100101011101011011101100011011110001100100000001011101111101100002221211212211121211222111111121212112122211111221221121112222212212221221111111111111111111111", "positions_angstrom": [[4.893, 3.69, 10.408], [7.977, 2.748, 6.789], [0.426, 9.484, 7.371], [10.348, 9.63, 16.625], [2.584, 2.646, 5.661], [4.185, 0.449, 6.123], [9.515, 9.741, 5.185], [1.603, 5.697, 9.781], [2.039, 4.202, 7.688], [7.746, 1.691, 7.984], [1.67, 0.014, 10.175], [6.371, 1.012, 7.528], [2.568, 1.116, 9.376], [0.568, 9.525, 5.745], [3.715, 2.534, 12.412], [5.304, 5.057, 9.627], [1.472, 5.777, 11.38], [9.56, 9.828, 8.159], [6.36, 10.168, 10.246], [1.297, 8.131, 5.247], [8.522, 6.109, 10.065], [4.094, 0.631, 9.587], [8.597, 4.931, 5.547], [8.561, 8.204, 11.697], [7.505, 2.026, 9.563], [2.252, 2.755, 11.763], [0.085, 3.268, 6.159], [6.194, 1.834, 11.824], [5.626, 4.173, 12.956], [8.351, 9.051, 7.404], [9.152, 0.88, 7.989], [5.559, 10.349, 6.781], [10.219, 5.638, 14.26], [0.018, 6.377, 11.712], [2.138, 6.81, 7.423], [2.28, 2.516, 10.145], [9.653, 9.391, 9.691], [8.906, 7.979, 14.985], [8.614, 3.392, 14.795], [9.245, 4.48, 8.131], [2.243, 1.184, 7.814], [7.773, 6.522, 7.499], [8.937, 6.633, 11.53], [3.582, 8.167, 11.924], [9.147, 3.828, 6.623], [1.614, 5.299, 5.365], [8.448, 2.104, 15.799], [8.038, 7.598, 5.162], [1.598, 0.23, 5.412], [6.657, 4.666, 8.758], [1.607, 3.85, 6.169], [4.051, 5.562, 8.681], [10.165, 6.702, 6.527], [6.602, 9.758, 5.641], [7.101, 1.018, 10.78], [1.216, 6.734, 6.088], [1.477, 1.437, 12.402], [2.726, 9.493, 12.419], [4.951, 9.747, 9.571], [2.69, 1.112, 6.244], [5.156, 3.076, 11.894], [2.582, 6.872, 11.88], [9.283, 9.571, 11.255], [4.214, 8.608, 10.479], [1.523, 10.412, 11.79], [8.066, 5.465, 8.679], [5.634, 6.175, 10.762], [8.426, 0.416, 11.495], [8.619, 6.443, 6.126], [5.19, 9.317, 8.012], [2.451, 5.576, 8.436], [8.099, 9.102, 5.792], [5.563, 3.994, 22.021], [4.093, 7.494, 23.408], [2.798, 2.247, 23.783], [4.141, 5.891, 19.947], [5.24, 9.244, 23.834], [7.683, 10.032, 17.923], [7.348, 2.196, 20.068], [8.093, 3.996, 21.831], [6.392, 6.362, 14.718], [6.68, 5.744, 22.312], [1.429, 2.247, 22.308], [1.72, 2.259, 20.178], [7.202, 2.13, 16.819], [8.399, 0.674, 15.037], [1.43, 9.246, 22.306], [0.606, 2.204, 18.362], [10.491, 2.244, 23.835], [3.28, 0.537, 19.598], [1.229, 5.424, 16.586], [2.798, 9.249, 23.781], [2.797, 5.75, 23.782], [4.093, 0.494, 23.411], [8.157, 4.112, 19.716], [4.284, 2.399, 19.571], [3.063, 4.04, 19.68], [9.977, 2.278, 16.563], [6.195, 8.973, 16.068], [1.974, 0.542, 18.054], [2.947, 7.559, 19.644], [2.843, 7.496, 21.824], [9.647, 7.576, 18.171], [5.238, 5.743, 23.834], [3.655, 5.922, 15.247], [8.047, 5.747, 23.787], [6.748, 4.215, 18.277], [8.291, 7.525, 19.744], [0.313, 3.997, 22.022], [6.838, 9.252, 20.178], [0.314, 7.496, 22.021], [10.492, 9.246, 23.834], [9.344, 7.496, 23.414], [2.056, 3.569, 17.99], [9.449, 9.16, 20.099], [5.467, 2.539, 17.711], [9.341, 5.826, 19.956], [0.327, 9.293, 18.552], [4.092, 3.993, 23.412], [8.093, 0.496, 21.829], [1.757, 9.31, 20.165], [8.049, 2.248, 23.788], [8.095, 7.495, 21.829], [3.026, 4.314, 16.202], [1.601, 5.677, 19.998], [6.68, 2.246, 22.314], [4.215, 9.147, 19.573], [4.733, 7.73, 13.04], [4.467, 7.416, 17.601], [2.843, 0.496, 21.825], [5.565, 0.496, 22.021], [9.346, 0.494, 23.412], [0.314, 0.496, 22.017], [1.428, 5.747, 22.308], [4.617, 7.664, 15.462], [5.24, 2.245, 23.838], [6.681, 9.245, 22.311], [8.171, 0.319, 19.756], [5.567, 7.495, 22.02], [9.343, 3.995, 23.415], [8.049, 9.248, 23.786], [0.188, 5.851, 18.359], [2.84, 3.996, 21.827], [10.49, 5.746, 23.836], [4.238, 2.604, 16.162], [5.965, 6.076, 12.738], [4.911, 0.525, 18.082], [9.941, 3.768, 18.83], [6.912, 7.393, 18.236], [5.769, 9.158, 18.131], [9.939, 0.76, 19.004], [9.141, 5.303, 16.703], [2.715, 0.792, 15.57], [1.712, 3.172, 15.128], [0.981, 7.631, 15.359], [8.373, 6.067, 14.95], [4.319, 4.475, 17.875], [3.149, 8.888, 15.339], [7.999, 5.933, 12.67], [10.458, 4.089, 15.49], [1.688, 4.268, 12.006], [1.6, 7.618, 18.169], [8.329, 9.501, 16.072], [6.882, 5.778, 20.251], [0.14, 9.673, 12.143], [5.621, 5.884, 18.57]]}, "structure_after_r2SCAN": {"cell_angstrom": [10.5, 10.5, 29.0], "elements": "O O O O O O O O O Si O O Si Si O Si Si Si O O O O O O O Si O O O O O Si O O O O O O O O O O Si Si Si O Si O O O Si O O O Si Si O O Si Si Si O Si O Si Si O O Si O Si Si O Hf O O O O O O O Hf Hf O O O Hf Hf O Hf O O O Hf Hf O Hf O O O Hf O O O O O O Hf O O O O Hf O O Hf O Hf Hf O O O O Hf O Hf O O O O O Hf O Hf Hf O Hf Hf O Hf O Hf O O O Sn O O O Sn O O Sr O Sr Sn O O O Sn O O Sn O O Sn", "tags": "1001000100101011101011011101100011011110001100100000001011101111101100002221211212211121211222111111121212112122211111221221121112222212212221221111111111111111111111", "positions_angstrom": [[4.888, 3.714, 10.416], [7.977, 2.748, 6.789], [0.426, 9.484, 7.371], [10.43, 9.911, 16.335], [2.584, 2.646, 5.661], [4.185, 0.449, 6.123], [9.515, 9.741, 5.185], [1.603, 5.703, 9.768], [2.039, 4.202, 7.688], [7.746, 1.691, 7.984], [1.623, 0.078, 10.147], [6.371, 1.012, 7.528], [2.566, 1.155, 9.374], [0.568, 9.525, 5.745], [3.708, 2.57, 12.426], [5.305, 5.07, 9.621], [1.474, 5.825, 11.356], [9.56, 9.828, 8.159], [6.339, 10.196, 10.256], [1.297, 8.131, 5.247], [8.511, 6.148, 10.038], [4.086, 0.66, 9.583], [8.597, 4.931, 5.547], [8.535, 8.24, 11.672], [7.495, 2.042, 9.556], [2.249, 2.806, 11.762], [0.085, 3.268, 6.159], [6.188, 1.876, 11.833], [5.601, 4.238, 12.954], [8.351, 9.051, 7.404], [9.152, 0.88, 7.989], [5.559, 10.349, 6.781], [10.302, 5.937, 14.105], [0.021, 6.454, 11.609], [2.138, 6.81, 7.423], [2.3, 2.557, 10.147], [9.65, 9.401, 9.691], [8.924, 8.214, 14.754], [8.717, 3.667, 14.529], [9.245, 4.48, 8.131], [2.243, 1.184, 7.814], [7.773, 6.522, 7.499], [8.938, 6.68, 11.487], [3.574, 8.219, 11.859], [9.147, 3.828, 6.623], [1.614, 5.299, 5.365], [8.553, 2.36, 15.504], [8.038, 7.598, 5.162], [1.598, 0.23, 5.412], [6.657, 4.666, 8.758], [1.607, 3.85, 6.169], [4.051, 5.562, 8.681], [10.165, 6.702, 6.527], [6.602, 9.758, 5.641], [7.085, 1.049, 10.782], [1.216, 6.734, 6.088], [1.472, 1.479, 12.393], [2.709, 9.536, 12.345], [4.943, 9.777, 9.557], [2.69, 1.112, 6.244], [5.15, 3.119, 11.904], [2.593, 6.911, 11.847], [9.266, 9.605, 11.248], [4.177, 8.621, 10.402], [1.499, 10.462, 11.757], [8.066, 5.465, 8.679], [5.641, 6.197, 10.744], [8.414, 0.449, 11.488], [8.619, 6.443, 6.126], [5.19, 9.317, 8.012], [2.451, 5.576, 8.436], [8.099, 9.102, 5.792], [5.662, 4.274, 21.717], [4.193, 7.774, 23.104], [2.897, 2.527, 23.479], [4.242, 6.151, 19.669], [5.339, 9.524, 23.53], [7.79, 10.303, 17.641], [7.427, 2.477, 19.754], [8.192, 4.275, 21.527], [6.443, 6.528, 14.642], [6.779, 6.024, 22.008], [1.528, 2.527, 22.004], [1.832, 2.52, 19.878], [7.306, 2.376, 16.522], [8.511, 0.936, 14.729], [1.529, 9.526, 22.002], [0.715, 2.457, 18.079], [10.59, 2.524, 23.531], [3.377, 0.82, 19.314], [1.328, 5.637, 16.364], [2.898, 9.529, 23.477], [2.896, 6.03, 23.478], [4.192, 0.774, 23.107], [8.262, 4.378, 19.414], [4.398, 2.68, 19.293], [3.169, 4.302, 19.386], [10.068, 2.536, 16.291], [6.261, 9.266, 15.807], [2.069, 0.783, 17.769], [3.053, 7.831, 19.328], [2.942, 7.776, 21.52], [9.745, 7.862, 17.883], [5.337, 6.023, 23.53], [3.712, 6.2, 15.009], [8.147, 6.027, 23.484], [6.844, 4.494, 17.968], [8.383, 7.807, 19.441], [0.412, 4.276, 21.718], [6.928, 9.535, 19.869], [0.413, 7.776, 21.717], [10.591, 9.526, 23.53], [9.443, 7.775, 23.11], [2.21, 3.749, 17.678], [9.532, 9.44, 19.813], [5.581, 2.814, 17.422], [9.426, 6.102, 19.656], [0.417, 9.58, 18.275], [4.191, 4.273, 23.108], [8.193, 0.776, 21.525], [1.852, 9.574, 19.863], [8.149, 2.527, 23.485], [8.194, 7.774, 21.526], [3.13, 4.54, 15.915], [1.71, 5.951, 19.685], [6.78, 2.526, 22.01], [4.308, 9.438, 19.282], [4.774, 7.848, 12.925], [4.529, 7.68, 17.379], [2.942, 0.776, 21.521], [5.664, 0.776, 21.718], [9.445, 0.774, 23.108], [0.414, 0.776, 21.714], [1.528, 6.027, 22.004], [4.682, 7.94, 15.267], [5.339, 2.524, 23.534], [6.78, 9.525, 22.007], [8.273, 0.608, 19.464], [5.666, 7.774, 21.717], [9.442, 4.275, 23.111], [8.148, 9.528, 23.483], [0.286, 6.136, 18.104], [2.94, 4.276, 21.523], [10.59, 6.026, 23.532], [4.358, 2.86, 15.87], [5.966, 6.135, 12.712], [5.022, 0.811, 17.806], [10.067, 4.004, 18.609], [6.992, 7.668, 17.932], [5.874, 9.453, 17.872], [10.039, 1.029, 18.724], [9.228, 5.526, 16.524], [2.818, 1.051, 15.284], [1.802, 3.426, 14.827], [1.073, 7.897, 15.167], [8.445, 6.294, 14.814], [4.418, 4.752, 17.582], [3.228, 9.156, 15.121], [8.004, 5.966, 12.616], [10.561, 4.341, 15.253], [1.684, 4.32, 11.986], [1.696, 7.894, 17.858], [8.415, 9.784, 15.795], [6.979, 6.058, 19.943], [0.125, 9.72, 12.133], [5.716, 6.152, 18.292]]}, "run_times": ["melt and quench of 2 cells with the learned potential PET-MAD, 64 runs (166 atoms): 2,169 to 5,450 s each on 4 vCPUs (AMD EPYC, Intel Xeon).", "r²SCAN relaxation, 127 runs (166 atoms): 110 to 1,096 s each on 16 vCPUs (AMD EPYC, Intel Xeon).", "HSE06 single point, 4 runs (166 atoms): 696 to 1,161 s each on 16 vCPUs (Intel Xeon)."]}